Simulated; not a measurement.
{"formula": "Ca3Au9Al2", "space_group": "Immm", "property": "Bader charges", "method": {"name": "r²SCAN, with Bader's analysis of the density", "program": "our DFT code", "known_error": "In our tests on over 100 crystals, our DFT code's and VASP's mean charges of an element differed by 0.01 e in the median, and by about 0.3 e at most, in perchlorates, where our DFT code's match a calculation with all the electrons."}, "notes": ["Sites are numbered by element in the order of the structure's list, and are given only where an element's atoms differ by 0.05 e or more.", "A Bader charge is not an oxidation state: in a salt it's usually smaller, and in an alloy it also counts how the atoms share the space.", "Our own script averages the atoms' charges, and gives any maximum of the density on a bond between two like atoms of a non-metal or metalloid to those atoms.", "Electrons between the atoms, as in an electride, count as an atom's unless the density has a maximum there.", "The values leave out spin–orbit coupling."], "values": {"mean_charges_e": {"Ca": 1.47, "Au": -0.87, "Al": 1.7}, "charges_of_unlike_sites_e": {"Au1": -0.8, "Au2": -0.91, "Au3": -0.85}, "mean_basin_volumes_Å3": {"Ca": 13.4, "Au": 25.4, "Al": 8.7}}, "structure": {"cell": {"a": 4.112, "b": 10.798, "c": 12.884}, "sites": [["Ca", "2a", 0, 0, 0], ["Ca", "4i", 0, 0, 0.2996], ["Au", "2d", 0.5, 0, 0.5], ["Au", "8l", 0, 0.2954, 0.1313], ["Au", "8l", 0, 0.3742, 0.3487], ["Al", "4h", 0, 0.201, 0.5]], "relaxed_in": "r²SCAN", "starting_structure": "a calculated one from the Alexandria database"}, "ground_state": {"method": "r²SCAN", "program": "our DFT code", "energy_above_hull_meV_per_atom": 59, "magnetic_order": "none"}, "run_times": {"this_property": ["Our DFT code, r²SCAN single point with Bader charges (14 atoms, 288 k-points): 16 s on 16 vCPUs (Intel Xeon)."]}}